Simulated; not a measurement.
{"formula": "ZrSe2", "space_group": "P-3m1", "property": "an insulator's quasiparticle gap, as photoemission measures it", "method": {"name": "G₀W₀, starting from the crystal as relaxed in r²SCAN+rVV10", "program": "dft", "settings": {"start": "HSE06"}, "as_run": ["G₀W₀ from HSE06, by the DFT code, on the structure that r²SCAN+rVV10 relaxed in the DFT code, with the screening's full dependence on frequency and without spin–orbit coupling or phonons."], "by_quantity": ["band gap, least direct gap: G₀W₀ from HSE06"], "in_general": "One step of many-body perturbation theory corrects a starting functional's band edges for screened exchange and correlation. Excitons, phonons and spin–orbit coupling, which usually lower absorption edges, are left out. Started from r²SCAN it averaged 0.1 eV above 24 simple solids' measured gaps, and started from HSE06 0.3, scattering by 0.2. From r²SCAN, shallow filled d levels left gaps too narrow, by 1.4 eV in CuCl and 0.5 in ZnO, probably partly because our basis is incomplete. The DFT code calculates the quasiparticle levels. Our own scripts extrapolate them in plane waves and k-points, interpolate the corrections onto the crystal's denser bands, and for heavy atoms may estimate spin–orbit coupling from its effect in r²SCAN."}, "notes": ["G₀W₀ from HSE06, by the DFT code, on the structure that r²SCAN+rVV10 relaxed in the DFT code, with the screening's full dependence on frequency and without spin–orbit coupling or phonons."], "values": {"band_gap_by_G₀W₀_from_HSE06_in_eV": 1.38, "least_direct_gap_by_G₀W₀_from_HSE06_in_eV": 2.23, "excess_of_the_least_direct_gap_over_the_band_gap_by_G₀W₀_from_HSE06_in_eV": 0.84}, "structure": {"cell": {"a": 3.788, "c": 6.183}, "sites": [["Zr", "1a", 0, 0, 0], ["Se", "2d", "1/3", "2/3", 0.2537]], "relaxed_in": "r²SCAN+rVV10", "starting_structure": "a calculated one from the Materials Project"}, "notes_on_the_results": {"notes": ["Band gap by G₀W₀: 1.38 eV, indirect, from Γ to L. The least direct gap is 2.23 eV, at Γ.", "In HSE06, G₀W₀'s two edge states lie 0.96 eV apart. With bare exact exchange in place of HSE06's exchange and correlation they would lie 6.7 eV apart, so screening takes back 5.3 eV. The quasiparticles' weights Z are 0.78 at the top and 0.77 at the bottom.", "Convergence: 192 k-points, with the screening and the empty bands cut off at 100 eV, give an unconverged 1.20 eV. Extrapolating the mesh, from 100 and 192 points, changes that by +0.06 eV. Extrapolating the basis, by runs with harder PAW files and cutoffs of up to 400 eV on a coarser mesh, from r²SCAN, and by a remainder that is fitted to higher cutoffs in small cells, changes it by +0.13 eV. The numerical error is about ±0.07 eV, mostly from the k-mesh.", "Spin–orbit coupling narrows r²SCAN's gap by 0.13 eV."], "on_the_method": {"caveats": ["The numerical error is about ±0.07 eV, mostly from the k-mesh."], "uncertainty_of_the_calculation": {"band gap": "0.07 eV"}}}, "run_times": {"this_calculation": ["G₀W₀@HSE06 quasiparticle energies with their ground state (3 atoms, 100 k-points, 196 bands, 100 eV screening cutoff): 1.8 min on 4 vCPUs (AMD EPYC).", "G₀W₀@HSE06 quasiparticle energies with their ground state (3 atoms, 192 k-points, 196 bands, 100 eV screening cutoff): 2.1 min on 16 vCPUs (AMD EPYC).", "G₀W₀@r²SCAN quasiparticle energies with their ground state, 4 runs (3 atoms, 2×2×2 k-mesh): from 3 s (196 bands, 100 eV screening cutoff) to 3.5 min (1,418 bands, 400 eV screening cutoff) on 4 vCPUs (AMD EPYC), summing to 4.4 min.", "r²SCAN+rVV10 single point with band energies (3 atoms, 320 k-points, bands at 37 k-points): 3 s on 4 vCPUs (AMD EPYC).", "r²SCAN single point, 2 runs (3 atoms): 1 s (144 k-points) and 2 s (576 k-points) on 4 vCPUs (AMD EPYC).", "r²SCAN single point with band energies, 3 runs (3 atoms, 320 k-points): from 2 s (bands at 33 k-points) to 4 s (bands at 12 k-points) on 4 vCPUs, summing to 9 s.", "r²SCAN+SOC single point with band energies (3 atoms, 240 k-points, with a search for the band edges over many further k-points): 21 s on 4 vCPUs (AMD EPYC).", "Together these used 62 vCPU-minutes."]}}